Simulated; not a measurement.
{"formula": "ZrCd", "space_group": "P4/nmm", "property": "plasma frequency and Fermi velocity", "method": {"name": "r²SCAN", "program": "The DFT code and BoltzTraP2 26.3.1", "known_error": "In our tests on 28 metals, its plasma frequencies missed the measured ones by 13% in the median and were mostly too high, most of all in the magnets Fe and FeSn, at 1.7 and 2.6 times the measured."}, "notes": ["BoltzTraP2 interpolated the bands from 528 irreducible k-points. The sums over the Fermi surface are at 300 K, without spin–orbit coupling. The plasma frequency is Drude's, unscreened. All electrons are taken to have one mean free path λ, which isn't calculated. Correlations that make electrons heavier are left out.", "The remaining notes are on the crystal's structure and ground state.", "A real form can lie above another if it is made at high pressure or temperature. DFT can also misrank two forms, as r²SCAN puts rutile above anatase, and hcp Co above bcc."], "values": {"plasma_frequency_eV": 4.56, "rms_fermi_velocity_1e5_m_per_s": 4.93, "resistivity_times_mean_free_path_1e-16_ohm_m2": 13.4, "lowest_plasma_frequency_eV": 3.8, "highest_plasma_frequency_eV": 4.9, "resistivity_times_mean_free_path_along_best_axis_1e-16_ohm_m2": 11.1, "resistivity_times_mean_free_path_along_worst_axis_1e-16_ohm_m2": 22.3}, "structure": {"origin_choice": 2, "cell": {"a": 3.141, "c": 8.846}, "sites": [["Zr", "2c", 0.25, 0.25, 0.1292], ["Cd", "2c", 0.25, 0.25, 0.617]], "relaxed_in": "r²SCAN", "starting_structure": "a calculated one from the Materials Project"}, "ground_state": {"method": "r²SCAN", "program": "dft", "energy_above_hull_meV_per_atom": 10, "magnetic_order": "none"}, "notes_on_the_results": {"notes": ["The plasma frequency is 4.90 eV in the ab plane and 3.80 along c, with a root mean square of 4.56. On their own k-mesh, these sums have 0.71 states per eV and atom at the Fermi level.", "The resistivity times λ is 11.1 × 10⁻¹⁶ Ω m² in the ab plane and 22.3 along c, with a harmonic mean of 13.4.", "The remaining notes are on the crystal's structure and ground state.", "The crystal lies 10 meV per atom above another structure of this formula, one built by analogy with a form of ZrHg, in space group P4/mmm."]}, "run_times": {"this_property": ["r²SCAN single point with band energies, 5 runs (4 atoms, 486 k-points): from 9 s (bands at 98 k-points) to 19 s (bands at 528 k-points) on 4 vCPUs (AMD EPYC), summing to 72 s.", "BoltzTraP2, band interpolation and Boltzmann transport, 3 runs (4 atoms, 4 bands): from 7 s (98 irreducible k-points) to 8 s (528 irreducible k-points) on 4 vCPUs (Intel Xeon), summing to 23 s.", "Together these used 6.3 vCPU-minutes."]}}